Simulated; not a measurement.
{"formula": "Fe9Ti7O24", "space_group": "P1", "property": "band gap", "method": {"name": "HSE06, without phonons or spin–orbit coupling", "program": "dft", "known_error": "In our tests on 44 magnetic insulators of 3d metals, HSE06 missed the measured gap, mostly an edge of absorption, by 0.7 eV on average, and was usually too wide."}, "notes": ["The least direct gap is taken within one spin.", "HSE06's band edges were sought on its k-mesh, at points where the ground state's bands lie at or near their edges, and where its own levels pointed to a narrower gap. So a place that symmetry doesn't fix is usually taken from those bands, and is only rough.", "Coordinates of k are in the reciprocal axes of the conventional cell.", "The remaining notes are on the crystal's structure and ground state.", "r²SCAN+U can choose the wrong magnetic order, or give one to a crystal that really has none."], "caution": "The crystal's structure or ground state is in some doubt; see the notes after the results.", "values": {"band_gap_eV": 1.56, "gap_type": "between opposite spins", "valence_top_at": "Γ", "conduction_bottom_at": "near k = (0.38, −0.04, 0.17)", "least_direct_gap_eV": 1.73, "least_direct_gap_at": "near k = (−0.42, 0.21, 0.25)", "sizes_of_the_largest_moments_within_atomic_spheres_μB": {"Fe": 3.96}}, "structure": {"cell": {"a": 5.103, "b": 5.52, "c": 15.081, "alpha": 83.64, "beta": 90.34, "gamma": 90.99}, "sites": [["Fe", "1a", 0, 0, 0], ["Fe", "1a", -0.0025, 0.0003, 0.7459], ["Fe", "1a", 0.0043, 0.5833, 0.6465], ["Fe", "1a", 0.0154, 0.5729, 0.1464], ["Fe", "1a", 0.0041, 0.0045, 0.4989], ["Fe", "1a", 0.5017, 0.0822, 0.3927], ["Fe", "1a", 0.499, 0.5048, 0.7502], ["Fe", "1a", 0.5083, 0.5019, 0.2486], ["Fe", "1a", 0.5194, 0.5035, 1.0026], ["Ti", "1a", 0.0105, 0.5752, 0.8967], ["Ti", "1a", 0.0031, -0.0066, 0.249], ["Ti", "1a", 0.0034, 0.5851, 0.3949], ["Ti", "1a", 0.5044, 0.0835, 0.145], ["Ti", "1a", 0.5012, 0.5034, 0.4989], ["Ti", "1a", 0.513, 0.0794, 0.8931], ["Ti", "1a", 0.51, 0.0886, 0.6429], ["O", "1a", 0.1401, 0.6417, 0.2804], ["O", "1a", 0.1475, 0.641, 0.7829], ["O", "1a", 0.1794, 0.9388, 0.1259], ["O", "1a", 0.1764, 0.9468, 0.6283], ["O", "1a", 0.1898, 0.3109, 0.4449], ["O", "1a", 0.2011, 0.3016, 0.9417], ["O", "1a", 0.306, 0.7679, 0.4509], ["O", "1a", 0.3294, 0.7934, 0.9425], ["O", "1a", 0.3424, 0.1259, 0.2683], ["O", "1a", 0.3515, 0.1281, 0.7805], ["O", "1a", 0.3832, 0.436, 0.1201], ["O", "1a", 0.3682, 0.4366, 0.6149], ["O", "1a", 0.6304, 0.1355, 0.0243], ["O", "1a", 0.6322, 0.1438, 0.5266], ["O", "1a", 0.667, 0.4522, 0.3749], ["O", "1a", 0.6818, 0.4283, 0.8771], ["O", "1a", 0.6948, 0.8175, 0.6928], ["O", "1a", 0.7043, 0.8172, 0.1917], ["O", "1a", 0.8044, 0.2872, 0.6989], ["O", "1a", 0.8236, 0.2701, 0.198], ["O", "1a", 0.8306, 0.9404, 0.8671], ["O", "1a", 0.8326, 0.6435, 0.5169], ["O", "1a", 0.8666, 0.6416, 0.0161], ["O", "1a", 0.869, 0.9399, 0.3636]], "relaxed_in": "r²SCAN+U (U = 2.5 eV on Fe and 1.4 eV on Ti)", "starting_structure": "a calculated one from the Materials Project"}, "ground_state": {"method": "r²SCAN+U", "program": "dft", "energy_above_hull_meV_per_atom": 15, "band_gap_eV": 1.08, "magnetic_order": "ferrimagnetic", "kind_of_order_is_decided_in_this_method": false}, "notes_on_the_results": {"notes": ["The valence top is in the minority spin, and the conduction bottom in the other.", "The remaining notes are on the crystal's structure and ground state.", "Another structure of this formula, one from the Materials Project in space group P1 too but with its atoms arranged differently, lies 6 meV per atom below the crystal.", "The magnetic order is undecided, since the lowest states are too close to rank with confidence."]}, "run_times": {"this_property": ["HSE06 single point with band energies, 2 runs (40 atoms, 16 k-points, bands at 6 k-points, spin-polarised): 4.7 to 4.9 min each on 16 vCPUs (AMD EPYC).", "PBEsol+U single point, 2 runs (40 atoms, 9 k-points, spin-polarised): 63 s to 1.9 min each on 4 vCPUs.", "PBEsol+U search for the lowest filling of the orbitals (40 atoms, 9 k-points, spin-polarised, light settings): 14 min on 4 vCPUs (AMD EPYC).", "Together these used 3.7 vCPU-hours."]}}